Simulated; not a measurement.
{"material": "amorphous SiO₂/largely crystalline HfO₂ with an oxide layer of 75% U and 25% Be", "family": "dipole layers between amorphous silica and largely crystalline hafnia", "design": {"dopant": "Be", "codopant": "U", "share": 75}, "added_cations_1e14_per_cm2": {"Be": 1.81, "U": 5.44}, "method": "Learned potentials made this structure. NEP89 quenched the two films, and PET-MAD relaxed them, and then, with every mass set to 25 u, melted the middle of the stack at 5000 K, held it at 3200 K for 4.5 ps, cooled it to 1400 K in 9 ps and then to 100 K, and relaxed it. r²SCAN at 500 eV (PAW, Γ point, dipole correction) then relaxed it for up to 12 steps, towards 0.12 eV/Å. Atoms tagged 0 stayed where the potentials put them, and those tagged 2 moved as one body. The undoped stacks' and crystalline oxides' values were calculated beforehand in the DFT code, with the same PAW files. A threshold shift is the vacuum step of a blank, which is the same stack with a layer of HfO₂, less this stack's.", "check_against_measurements": "This method missed its check: for six elements, differences between mean shifts were 0.32 V off, where 0.25 was allowed and predicting no change gives 0.44. That supports a large change's direction, and not its size. The other quantities are unchecked. No measured shift was compared for Be. No measured shift was compared for U.", "limits": "There is no silicon channel, gate metal or fixed charge, and the layer was put at the interface by hand. The potentials have no explicit long-range electrostatics. PET-MAD's energies favour large dipoles more than r²SCAN's do, so it probably exaggerates differences between layers. The slab's free faces can set its gap. The melt's height is fixed by an assumed volume for each oxide, which the added thickness mostly repeats.", "note": "This is one small glass. Its step scatters from glass to glass by 0.6 to 1.2 V, depending on the layer, so only the mean of many is a prediction. A state's shares are as the DFT code divides it among the atoms, and another division would give other shares.", "zero_of_the_shifts": "The blank only adds HfO₂ to HfO₂, which should shift nothing, yet its vacuum step lies 0.26 ± 0.05 V from that of the stack with no layer, for an unknown cause. So the zero of these shifts is unsure by about that much, and those from the blank were mostly more negative than the measured ones. This layer's mean shift is negative from the blank and positive from the stack with no layer, so the calculation doesn't show which way it moves a threshold.", "threshold_shift_of_all_cells_V": {"mean": -0.044, "standard_error": 0.062, "cells": 123, "mean_from_the_stack_with_no_layer": 0.228}, "r2SCAN": {"vacuum_step_hafnia_less_silica_eV": -1.803, "slab_gap_eV": 1.31, "highest_filled_state_shares": {"O": 0.93, "Si": 0.02, "Hf": 0.0, "U": 0.01, "Be": 0.03}, "lowest_empty_state_shares": {"O": 0.09, "Si": 0.0, "Hf": 0.0, "U": 0.9, "Be": 0.0}, "threshold_shift_V": 0.123, "largest_force_left_eV_per_angstrom": 0.422, "dopants": {"Be": {"effective_coordination_number": 2.85, "oxygen_bond_angstrom": 1.538, "share_of_its_oxygens_on_Si": 0.67, "share_of_its_oxygens_on_Hf": 0.17}, "U": {"effective_coordination_number": 4.48, "oxygen_bond_angstrom": 2.021, "share_of_its_oxygens_on_Si": 0.21, "share_of_its_oxygens_on_Hf": 0.54}}, "Si_O_Si_bridges": 41, "oxygens_on_one_Si": 14, "O_O_bonds": 0}, "structure_from_the_learned_potentials": {"cell_angstrom": [10.5, 10.5, 30.0], "elements": "O O Si O O Si O Si Si O O O Si O O O O O O O O O O Si O O O O O Si Si O Si Si O O O O Si O O O O Si Si O Si Si Si O O Si Si O Si O O O Si O O O Si O Si O O Si O O O Si O O Hf O O O Hf O Hf O O O O O O Hf O O Hf O O O O O Hf O Hf O Hf O Hf O Hf Hf O Hf Hf Hf O Hf O O Hf O O Hf O Hf O Hf O O O O O O O O Hf Hf O Hf O O O O Hf O Hf O O O O U U O O U O O O O U O O O O Be O O O O O O O Be U U O O", "tags": "1011100100000111101111000110011001011110001000101000001011010010000110101212212112111221121111211222112222122221212121221122122111121112222112121111111111111111111111111111", "positions_angstrom": [[6.929, 7.226, 11.123], [4.267, 9.809, 8.721], [1.287, 0.627, 11.65], [8.171, 0.268, 13.414], [3.746, 2.94, 13.131], [1.011, 0.326, 6.674], [6.202, 9.382, 6.801], [4.723, 2.661, 14.473], [4.406, 6.244, 7.143], [1.91, 1.123, 5.573], [3.037, 5.492, 7.534], [6.726, 3.792, 5.113], [10.164, 8.204, 6.561], [1.088, 6.295, 9.883], [1.398, 1.972, 12.497], [10.178, 0.424, 11.49], [8.52, 4.296, 10.918], [7.624, 4.59, 7.531], [2.375, 8.713, 10.142], [3.594, 5.77, 10.871], [5.674, 0.614, 17.695], [2.161, 0.757, 10.241], [8.337, 10.475, 7.792], [10.288, 6.881, 9.103], [7.386, 8.302, 8.84], [2.086, 4.0, 9.314], [8.025, 9.705, 10.961], [5.408, 3.419, 7.395], [9.9, 5.67, 8.097], [2.444, 8.493, 11.778], [4.161, 6.345, 12.35], [10.489, 1.35, 7.38], [3.357, 1.663, 6.099], [2.144, 5.179, 10.43], [8.288, 2.269, 6.46], [1.501, 3.953, 14.23], [2.098, 7.679, 16.963], [1.708, 4.443, 11.826], [7.873, 8.263, 10.345], [9.252, 4.658, 5.609], [2.946, 2.609, 7.38], [0.332, 9.541, 5.948], [7.787, 1.803, 11.428], [2.288, 4.052, 7.709], [7.985, 3.82, 6.141], [8.599, 2.178, 9.095], [7.855, 2.945, 10.313], [4.647, 9.438, 7.18], [2.707, 10.042, 9.281], [0.233, 6.815, 5.926], [1.908, 10.267, 7.898], [6.268, 4.406, 8.384], [8.918, 1.454, 7.698], [4.84, 5.424, 5.777], [2.19, 3.286, 12.902], [10.433, 8.205, 8.176], [1.332, 7.447, 12.282], [6.443, 3.592, 9.758], [7.622, 9.087, 7.455], [9.262, 7.311, 10.303], [4.16, 0.255, 6.327], [5.475, 5.844, 8.351], [8.578, 0.433, 11.9], [4.175, 7.852, 6.933], [10.364, 5.351, 6.565], [8.543, 8.26, 6.402], [1.026, 4.237, 6.708], [3.062, 6.466, 17.248], [0.823, 1.9, 16.043], [4.233, 2.712, 5.183], [2.042, 9.925, 12.429], [5.255, 3.833, 5.798], [7.708, 0.507, 15.926], [6.707, 0.72, 24.826], [6.732, 2.515, 20.771], [6.71, 4.22, 24.836], [1.456, 0.718, 24.827], [8.099, 7.685, 21.17], [2.751, 9.461, 24.458], [8.389, 9.562, 19.434], [4.187, 4.253, 19.557], [9.477, 2.468, 23.067], [5.931, 0.622, 21.181], [0.253, 4.3, 21.327], [9.647, 8.088, 17.422], [9.148, 7.72, 24.879], [6.755, 5.967, 22.875], [1.857, 9.611, 20.722], [5.542, 4.241, 21.265], [6.752, 9.47, 22.869], [1.463, 5.952, 20.73], [0.431, 0.693, 21.246], [5.541, 5.821, 19.296], [8.517, 7.53, 13.286], [6.756, 2.476, 22.873], [5.412, 4.045, 14.878], [7.017, 5.925, 20.76], [1.504, 5.964, 22.875], [2.754, 2.464, 24.46], [6.708, 7.721, 24.828], [6.881, 9.275, 20.706], [5.301, 2.57, 19.365], [8.003, 9.467, 24.453], [4.224, 9.463, 23.067], [0.09, 0.718, 23.353], [8.004, 2.466, 24.457], [5.51, 7.671, 21.23], [8.004, 5.967, 24.46], [2.752, 5.962, 24.462], [0.089, 7.717, 23.354], [3.897, 7.714, 24.885], [8.655, 6.791, 15.26], [3.902, 4.212, 24.887], [0.128, 4.55, 16.792], [5.338, 7.714, 23.357], [0.081, 6.007, 19.234], [4.226, 5.964, 23.074], [9.534, 7.899, 19.568], [1.455, 7.714, 24.83], [0.092, 4.217, 23.357], [3.632, 9.525, 19.525], [6.64, 7.021, 17.552], [9.148, 0.714, 24.878], [9.475, 9.468, 23.061], [4.577, 7.053, 17.292], [3.896, 0.709, 24.88], [1.506, 2.474, 22.874], [8.001, 1.521, 19.58], [0.297, 7.742, 21.224], [2.757, 7.623, 20.906], [4.293, 7.646, 19.571], [5.343, 4.216, 23.361], [0.199, 3.048, 19.014], [1.171, 2.54, 20.692], [0.717, 9.672, 15.187], [4.228, 2.467, 23.073], [1.502, 9.465, 22.871], [9.151, 4.215, 24.881], [5.337, 0.714, 23.355], [8.281, 3.022, 17.476], [1.18, 6.048, 13.654], [1.459, 4.217, 24.835], [7.266, 8.006, 16.031], [9.476, 5.967, 23.071], [7.629, 5.359, 14.2], [7.987, 0.801, 17.74], [1.859, 3.325, 16.319], [0.802, 9.124, 19.102], [3.097, 3.079, 18.265], [0.712, 9.33, 16.949], [2.65, 1.168, 20.174], [2.85, 5.115, 16.402], [3.192, 5.969, 13.59], [6.092, 8.515, 18.934], [8.228, 5.96, 12.182], [2.683, 4.183, 20.791], [5.628, 5.759, 12.723], [9.933, 5.323, 12.853], [7.993, 5.61, 16.828], [7.114, 0.788, 14.363], [9.922, 0.452, 17.606], [2.953, 6.005, 18.887], [3.951, 7.975, 12.15], [0.139, 6.851, 15.102], [2.506, 0.253, 17.414], [5.774, 1.483, 14.261], [7.957, 4.176, 20.257], [6.094, 5.046, 14.035], [3.943, 1.006, 18.448], [9.306, 4.449, 18.294], [3.609, 2.325, 15.676], [8.034, 6.52, 19.052]]}, "structure_after_r2SCAN": {"cell_angstrom": [10.5, 10.5, 30.0], "elements": "O O Si O O Si O Si Si O O O Si O O O O O O O O O O Si O O O O O Si Si O Si Si O O O O Si O O O O Si Si O Si Si Si O O Si Si O Si O O O Si O O O Si O Si O O Si O O O Si O O Hf O O O Hf O Hf O O O O O O Hf O O Hf O O O O O Hf O Hf O Hf O Hf O Hf Hf O Hf Hf Hf O Hf O O Hf O O Hf O Hf O Hf O O O O O O O O Hf Hf O Hf O O O O Hf O Hf O O O O U U O O U O O O O U O O O O Be O O O O O O O Be U U O O", "tags": "1011100100000111101111000110011001011110001000101000001011010010000110101212212112111221121111211222112222122221212121221122122111121112222112121111111111111111111111111111", "positions_angstrom": [[6.941, 7.259, 11.183], [4.267, 9.809, 8.721], [1.289, 0.597, 11.624], [8.231, 0.244, 13.407], [3.719, 2.912, 12.939], [1.011, 0.326, 6.674], [6.202, 9.382, 6.801], [4.657, 2.496, 14.267], [4.406, 6.244, 7.143], [1.91, 1.123, 5.573], [3.037, 5.492, 7.534], [6.726, 3.792, 5.113], [10.164, 8.204, 6.561], [1.088, 6.311, 9.901], [1.333, 1.956, 12.456], [10.19, 0.354, 11.444], [8.528, 4.321, 10.938], [7.624, 4.59, 7.531], [2.386, 8.699, 10.163], [3.577, 5.719, 10.897], [5.613, -0.047, 17.818], [2.179, 0.741, 10.239], [8.337, 10.475, 7.792], [10.288, 6.881, 9.103], [7.386, 8.302, 8.84], [2.07, 3.999, 9.32], [8.005, 9.706, 10.957], [5.408, 3.419, 7.395], [9.9, 5.67, 8.097], [2.453, 8.477, 11.798], [4.151, 6.295, 12.36], [10.489, 1.35, 7.38], [3.357, 1.663, 6.099], [2.116, 5.171, 10.436], [8.288, 2.269, 6.46], [1.51, 3.848, 14.256], [2.164, 7.099, 17.157], [1.634, 4.469, 11.852], [7.876, 8.257, 10.343], [9.252, 4.658, 5.609], [2.946, 2.609, 7.38], [0.332, 9.541, 5.948], [7.847, 1.818, 11.439], [2.288, 4.052, 7.709], [7.985, 3.82, 6.141], [8.599, 2.178, 9.095], [7.879, 2.958, 10.313], [4.647, 9.438, 7.18], [2.712, 10.025, 9.276], [0.233, 6.815, 5.926], [1.908, 10.267, 7.898], [6.268, 4.406, 8.384], [8.918, 1.454, 7.698], [4.84, 5.424, 5.777], [2.145, 3.253, 12.865], [10.433, 8.205, 8.176], [1.346, 7.433, 12.354], [6.462, 3.6, 9.765], [7.622, 9.087, 7.455], [9.257, 7.296, 10.319], [4.16, 0.255, 6.327], [5.475, 5.844, 8.351], [8.602, 0.419, 11.88], [4.175, 7.852, 6.933], [10.364, 5.351, 6.565], [8.543, 8.26, 6.402], [1.026, 4.237, 6.708], [3.125, 5.87, 17.389], [0.763, 1.509, 15.956], [4.233, 2.712, 5.183], [2.052, 9.916, 12.435], [5.255, 3.833, 5.798], [7.387, 0.321, 15.855], [6.724, 0.045, 24.994], [6.704, 1.836, 20.917], [6.727, 3.544, 25.004], [1.473, 0.042, 24.995], [8.123, 7.011, 21.319], [2.769, 8.785, 24.626], [8.416, 8.927, 19.592], [4.174, 3.596, 19.648], [9.494, 1.792, 23.235], [5.961, -0.052, 21.36], [0.242, 3.637, 21.492], [9.705, 7.346, 17.571], [9.166, 7.044, 25.047], [6.772, 5.291, 23.043], [1.781, 8.893, 20.846], [5.546, 3.57, 21.403], [6.769, 8.794, 23.037], [1.467, 5.273, 20.899], [0.402, 0.024, 21.403], [5.553, 5.16, 19.425], [8.337, 7.345, 13.536], [6.773, 1.801, 23.041], [5.296, 3.852, 14.822], [7.012, 5.26, 20.922], [1.521, 5.288, 23.043], [2.771, 1.788, 24.628], [6.725, 7.046, 24.996], [6.924, 8.622, 20.868], [5.19, 1.839, 19.59], [8.02, 8.791, 24.621], [4.241, 8.787, 23.235], [0.107, 0.042, 23.521], [8.022, 1.79, 24.625], [5.528, 6.991, 21.388], [8.021, 5.291, 24.628], [2.77, 5.286, 24.63], [0.106, 7.041, 23.522], [3.914, 7.038, 25.053], [8.645, 6.307, 15.406], [3.919, 3.537, 25.055], [0.147, 4.048, 16.94], [5.355, 7.039, 23.525], [0.071, 5.342, 19.418], [4.244, 5.289, 23.242], [9.558, 7.279, 19.732], [1.473, 7.038, 24.998], [0.11, 3.542, 23.525], [3.583, 8.883, 19.698], [6.665, 6.409, 17.737], [9.166, 0.039, 25.046], [9.492, 8.792, 23.229], [4.627, 6.47, 17.446], [3.914, 0.033, 25.048], [1.524, 1.798, 23.041], [7.811, 0.844, 19.559], [0.326, 7.115, 21.377], [2.766, 6.925, 21.058], [4.296, 7.012, 19.748], [5.36, 3.541, 23.529], [0.166, 2.406, 19.141], [1.099, 1.873, 20.856], [1.227, 9.277, 15.344], [4.246, 1.791, 23.241], [1.519, 8.789, 23.039], [9.169, 3.54, 25.048], [5.355, 0.039, 23.523], [8.306, 2.416, 17.6], [1.2, 5.986, 13.67], [1.476, 3.541, 25.003], [7.338, 7.501, 16.28], [9.494, 5.291, 23.239], [7.562, 5.049, 14.21], [7.82, 0.184, 17.686], [1.856, 2.873, 16.279], [0.748, 8.506, 19.229], [3.195, 2.472, 18.224], [0.636, 8.53, 16.853], [2.614, 0.591, 20.309], [2.924, 4.607, 16.443], [3.194, 5.898, 13.61], [6.101, 7.881, 19.118], [8.129, 5.909, 12.264], [2.657, 3.514, 20.859], [5.623, 5.69, 12.738], [9.878, 5.349, 12.985], [8.014, 5.038, 16.91], [7.06, 0.675, 14.26], [9.648, -0.364, 17.264], [2.978, 5.363, 18.995], [3.946, 7.924, 12.181], [0.149, 6.753, 15.225], [2.443, -0.316, 17.579], [5.735, 1.357, 13.998], [7.943, 3.495, 20.373], [6.012, 4.856, 14.014], [3.849, 0.364, 18.626], [9.31, 3.842, 18.441], [3.485, 1.997, 15.356], [8.044, 5.852, 19.202]]}, "run_times": ["melt and quench of 2 cells with the learned potential PET-MAD, 64 runs (172 atoms): 2,895 to 4,950 s each on 4 vCPUs (AMD EPYC, Intel Xeon).", "r²SCAN relaxation, 128 runs (172 atoms): 465 to 4,455 s each on 16 vCPUs (AMD EPYC, Intel Xeon).", "HSE06 single point, 4 runs (172 atoms): 569 to 924 s each on 16 vCPUs (AMD EPYC)."]}